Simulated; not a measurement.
{"formula": "LiCrP2Se6", "space_group": "C2", "property": "effective masses", "method": {"name": "r²SCAN+rVV10 without spin–orbit coupling or phonons, as the bare bands' conductivity masses, averaged over each edge's carriers at 300 K", "program": "The DFT code and BoltzTraP2 26.3.1", "known_error": "We have no test on magnets, whose masses depend strongly on the functional."}, "notes": ["The layers lie in the ab plane.", "A carrier's mass is the harmonic mean over directions.", "The distance to the next band is the least at one k-point, among the states within 0.1 eV of the edge.", "A density-of-states mass is that of one band with both spins which would hold as many carriers.", "The moments are held in their order, which a real crystal may have lost at 300 K. Another order, even of nearly the same energy, can halve or double a heavy mass.", "Coordinates of k are in the reciprocal axes of the conventional cell.", "The remaining notes are on the crystal's structure and ground state.", "Without a U, the gap in r²SCAN+rVV10 of a compound with moments on an open d shell can be several times too narrow.", "r²SCAN+rVV10 can choose the wrong magnetic order, or give one to a crystal that really has none."], "caution": "The crystal's structure or ground state is in some doubt; see the notes after the results.", "structure": {"cell": {"a": 6.25, "b": 10.829, "c": 7.012, "beta": 106.65}, "sites": [["Li", "2a", 0, 0, 0], ["Cr", "2a", 0, 0.6658, 0], ["P", "4c", 0.0526, 0.3328, 0.1627], ["Se", "4c", 0.2306, 0.5087, 0.2487], ["Se", "4c", 0.2325, 0.669, 0.7534], ["Se", "4c", 0.2395, 0.8204, 0.2468]], "relaxed_in": "r²SCAN+rVV10", "starting_structure": "a calculated one, made by putting other elements into a structure from the Materials Project or the Crystallography Open Database and relaxing it with the learned potential PET-OMat"}, "values": {"electron_mass_mₑ": 2.6, "electron_masses_by_direction_mₑ": {"at 13° from the normal to the ab plane": 1.6, "along b": 3.5, "at 13° from a": 4.3}, "electron_mass_within_layers_mₑ": 3.7, "electron_density_of_states_mass_mₑ": 2.7, "effective_density_of_conduction_states_at_300_K_per_cm3": 1.1e+20, "conduction_bottom_at": "zone-boundary point k = (0, 1, 0.5)", "distance_to_the_next_conduction_band_of_its_spin_eV": 0.22, "distance_to_the_conduction_bottom_of_the_other_spin_eV": 0.27, "hole_mass_mₑ": 1.4, "hole_masses_by_direction_mₑ": {"along b": 1.1, "at 10° from the normal to the bc plane": 1.3, "at 10° from c": 2.0}, "hole_mass_within_layers_mₑ": 1.2, "hole_density_of_states_mass_mₑ": 1.4, "effective_density_of_valence_states_at_300_K_per_cm3": 3.9e+19, "valence_top_at": "near k = (0.33, 1, −0.19)", "distance_to_the_next_valence_band_of_its_spin_eV": 0.27, "distance_to_the_valence_top_of_the_other_spin_eV": 0.34}, "ground_state": {"method": "r²SCAN+rVV10", "program": "dft", "energy_above_hull_meV_per_atom": 0, "magnetic_order": "ferromagnetic", "kind_of_order_is_decided_in_this_method": false}, "notes_on_the_results": {"notes": ["The remaining notes are on the crystal's structure and ground state.", "The magnetic order is undecided, since the lowest states are too close to rank with confidence.", "The gap depends on the order: in r²SCAN+rVV10 and on the same k-points, another state, with opposed spins and no net moment, has a gap that is 0.20 eV wider."]}, "run_times": {"this_property": ["r²SCAN+rVV10 single point with band energies, 6 runs (10 atoms, 192 k-points, spin-polarised): from 27 s (bands at 1 k-point) to 83 s (bands at 320 k-points) on 16 vCPUs, summing to 4.8 min.", "BoltzTraP2, band interpolation and Boltzmann transport (10 atoms, 8 bands, 589 irreducible k-points): 10 s on 4 vCPUs (AMD EPYC).", "Together these used 77 vCPU-minutes."]}}